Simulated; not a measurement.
{"formula": "Ca2Fe2O5", "space_group": "Pnma", "property": "relaxed structure and ground state", "method": {"name": "r²SCAN+rVV10", "program": "dft", "in_general": "The crystal is relaxed with density functional theory in a plane-wave PAW code, using r²SCAN+rVV10, with spin. That is r²SCAN, a meta-GGA functional, with the nonlocal rVV10 term for dispersion forces. DFT starts from a learned potential's guess (PET-MAD or PET-OMat) where that lies near the starting structure, and from the starting structure too where the guess goes far. A few collinear magnetic orders are tried wherever a moment survives, and the relaxation keeps the starting symmetry unless such an order lowers it. All this is at 0 K, for perfectly ordered crystals, without zero-point energy, spin–orbit coupling or a Hubbard U."}, "structure": {"cell": {"a": 5.403, "b": 14.642, "c": 5.56}, "sites": [["Ca", "8d", 0.0249, 0.1084, 0.479], ["Fe", "4a", 0, 0, 0], ["Fe", "4c", 0.054, 0.25, 0.9363], ["O", "4c", 0.3998, 0.25, 0.872], ["O", "8d", 0.0275, 0.6403, 0.9248], ["O", "8d", 0.2318, 0.5175, 0.2679]], "relaxed_in": "r²SCAN+rVV10", "starting_structure": "a measured one from the Crystallography Open Database", "before_relaxation": {"space_group": "Pnma", "cell": {"a": 5.425, "b": 14.784, "c": 5.593}, "sites": [["Ca", "8d", 0.0184, 0.1079, 0.4769], ["Fe", "4a", 0, 0, 0], ["Fe", "4c", 0.0538, 0.25, 0.9346], ["O", "4c", 0.4035, 0.25, 0.8797], ["O", "8d", 0.0267, 0.641, 0.9226], ["O", "8d", 0.2371, 0.5162, 0.2625]]}}, "values": {"volume_Å3_per_atom": 12.22, "density_g_per_cm3": 4.1, "formation_energy_eV_per_atom": -2.467, "cohesive_energy_eV_per_atom": 5.64, "band_gap_eV": 1.22, "least_direct_gap_eV": 1.31, "magnetic_order": "antiferromagnetic", "net_spin_moment_μB_per_formula_unit": 0.0, "largest_atomic_spin_moment_μB": 3.73}, "measured": ["Measured at 300 K: a = 5.425 Å, b = 14.784 Å and c = 5.593 Å (Kagomiya et al., Physical Chemistry Chemical Physics, 2017; COD 7229416). The relaxed volume is 1.9% smaller. In the measured cell, the relaxed fractional coordinates put every atom within 0.05 Å of its measured place."], "notes_on_the_results": {"notes": ["Relaxed Ca₂Fe₂O₅: space group Pnma, 36 atoms in the primitive cell, 12.22 Å³ per atom, 4.10 g/cm³", "Neighbours: Ca has 8 O (6 at 2.31 to 2.48 and 2 at 2.79 to 3.04 Å) and 2 Fe at 3.02 and 3.10 Å [1 more O at 3.36 Å]. Fe1 has 6 O (4 at 1.96 and 2 at 2.10 Å) [FeO₆ octahedron, angles 87 to 93°]. Fe2 has 4 O (2 at 1.84, 1 at 1.90 and 1 at 1.91 Å) [FeO₄ tetrahedron, angles 105 to 122°]. O1 has 2 Fe at 1.90 and 1.91 Å (127° apart) and 2 Ca at 2.33 Å. O2 has 2 Fe at 1.84 and 2.10 Å and 3 Ca (1 at 2.31, 1 at 2.48 and 1 at 3.04 Å). O3 has 2 Fe at 1.96 Å (163° apart) and 4 Ca (3 at 2.38 to 2.47 and 1 at 2.79 Å). The shortest Ca–Ca distance is 3.19 Å and Fe–Fe 3.40 Å.", "Formation energy: −2.467 eV per atom, from fcc Ca (space group Fm-3m), ferromagnetic bcc Fe (space group Im-3m) and O₂ molecules.", "Cohesive energy: 5.64 eV per atom, from free atoms. The elements' own are Ca 2.21, Fe 4.92, O 2.85. The calculated values leave out spin–orbit coupling.", "Magnetism: antiferromagnetic, with no net moment. Spins are opposed in all of the Fe2–Fe2 pairs at 3.40 Å and in all of the Fe1–Fe2 pairs at 3.69 Å. The spins form alternating (120) layers, 2.2 Å apart. The pairs that O bridges at over 140° are Fe–O–Fe at 3.88 Å (163°), all opposed. The moments within atomic spheres, whose radii are about 0.4 of each atom's shortest bond and so grow with it, are Fe1 ±3.73, Fe2 ±3.51, O2 ±0.13 μB.", "This is the lowest state found from 34 collinear starts. On the structure relaxed from parallel spins, rougher runs with fewer k-points give the states these energies in meV per Fe, by the share of pairs that are opposed: this order (all of Fe2–Fe2 at 3.37 Å, all of Fe1–Fe2 at 3.75 Å, all of Fe1–Fe1 at 3.85 Å and none at 7.45 Å), −283; all of Fe2–Fe2 at 3.37 Å, half of Fe1–Fe2 at 3.75 Å, all of Fe1–Fe1 at 3.85 Å and all at 7.45 Å, −234; all of Fe2–Fe2 at 3.37 Å, half of Fe1–Fe2 at 3.75 Å, all of Fe1–Fe1 at 3.85 Å and none at 7.45 Å, −232; parallel, 0. With each relaxed and with the full k-points, this state lies 306 meV per Fe below parallel spins. The list leaves out further states, from −222 up. In the list, the state at 0 is a metal.", "Band gap (r²SCAN+rVV10): 1.22 eV, indirect, from the zone-boundary point k = (0, 0, 0.5) to the zone-boundary point k = (0.5, 0, 0). The least direct gap is 1.31 eV, at the zone-boundary point k = (0, 0, 0.5). Here k is in the reciprocal axes of the conventional cell."]}, "run_times": {"this_calculation": ["The learned potential PET-OMat, first guess at the structure, which DFT may not use (36 atoms): 10 s on 4 vCPUs (AMD EPYC).", "r²SCAN+rVV10 single point, 40 runs: from 9 s (36 atoms, 50 k-points, light settings) to 2.3 min (72 atoms, 24 k-points, spin-polarised, light settings) on 16 vCPUs, summing to 35 min.", "r²SCAN+rVV10 relaxation, 2 runs (36 atoms, spin-polarised): 4.2 min (100 k-points, 10 steps) and 4.8 min (24 k-points, 7 steps) on 16 vCPUs.", "r²SCAN+rVV10 single point with band energies, 3 runs (36 atoms, 100 k-points, spin-polarised): from 60 s (bands at 25 k-points) to 1.8 min (bands at 64 k-points) on 16 vCPUs (AMD EPYC), summing to 3.9 min.", "Together these used 13 vCPU-hours."]}}